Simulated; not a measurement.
{"formula": "CdMnGa4S8", "space_group": "P-4", "property": "electric field gradients and quadrupole couplings", "method": {"name": "r²SCAN", "program": "dft", "known_error": "In our tests on 74 crystals, none a known magnet or with a U, 83 quadrupole couplings lay typically 10% from the measured ones, but small ones can be far off, and in four salts with nearly degenerate d orbitals Fe's Mössbauer splittings were mostly 1.6 to 3 times too large."}, "notes": ["The gradients are for atoms at rest. Vzz is the tensor's principal value of largest size. A coupling is the size of eQVzz/h, for the isotope's tabulated quadrupole moment Q (Stone, IAEA, INDC(NDS)-0833, 2021). A site's number counts its element's sites in the structure's order.", "The gradients are those of the magnetic state, whose order, uneven filling of the orbitals or slight distortion can give a site a gradient or an asymmetry that the structure's symmetry forbids. Where it makes a site's atoms differ, the largest is given. An NQR line leaves out the hyperfine field of that order, which would split it.", "The remaining notes are on the crystal's structure and ground state.", "r²SCAN can choose the wrong magnetic order, or give one to a crystal that really has none."], "caution": "The crystal's structure or ground state is in some doubt; see the notes after the results.", "structure": {"cell": {"a": 5.527, "c": 10.248}, "sites": [["Cd", "1a", 0, 0, 0], ["Mn", "1d", 0.5, 0.5, 0.5], ["Ga", "1b", 0, 0, 0.5], ["Ga", "1c", 0.5, 0.5, 0], ["Ga", "2g", 0, 0.5, 0.2524], ["S", "4h", 0.2359, 0.2412, 0.3707], ["S", "4h", 0.2695, 0.2684, 0.863]], "relaxed_in": "r²SCAN", "starting_structure": "a calculated one, made by putting other elements into a structure from the Materials Project or the Crystallography Open Database and relaxing it with the learned potential PET-OMat"}, "values": {"sites": {"Cd": {"Vzz_1e21_V_per_m2": 3.34, "asymmetry": 0.0}, "Mn": {"Vzz_1e21_V_per_m2": 2.53, "asymmetry": 0.0, "isotope": "55Mn", "quadrupole_coupling_size_MHz": 20.2, "highest_NQR_line_MHz": 6.05}, "Ga1": {"Vzz_1e21_V_per_m2": 0.43, "asymmetry": 0.04, "Vzz_axis": "along c", "isotope": "69Ga", "quadrupole_coupling_size_MHz": 1.76, "highest_NQR_line_MHz": 0.88}, "Ga2": {"Vzz_1e21_V_per_m2": -1.12, "asymmetry": 0.0, "Vzz_axis": "along c", "isotope": "69Ga", "quadrupole_coupling_size_MHz": 4.64, "highest_NQR_line_MHz": 2.32}, "Ga3": {"Vzz_1e21_V_per_m2": -0.69, "asymmetry": 0.75, "Vzz_axis": "at right angles to c", "isotope": "69Ga", "quadrupole_coupling_size_MHz": 2.87, "highest_NQR_line_MHz": 1.56}, "S1": {"Vzz_1e21_V_per_m2": -9.87, "asymmetry": 0.68, "isotope": "33S", "quadrupole_coupling_size_MHz": 16.6, "highest_NQR_line_MHz": 8.9}, "S2": {"Vzz_1e21_V_per_m2": -8.96, "asymmetry": 0.73, "isotope": "33S", "quadrupole_coupling_size_MHz": 15.0, "highest_NQR_line_MHz": 8.16}}}, "ground_state": {"method": "r²SCAN", "program": "dft", "energy_above_hull_meV_per_atom": 1, "magnetic_order": "antiferromagnetic"}, "notes_on_the_results": {"notes": ["By Löwdin's projections, Ga1's p orbital along the axis of Vzz holds 0.54 electrons, and the two across it 0.57 each on average; Ga2's p orbital along the axis of Vzz holds 0.56 electrons, and the two across it 0.56 each on average; Ga3's p orbital along the axis of Vzz holds 0.57 electrons, and the two across it 0.57 each on average. These counts move charge from anions to cations, so they compare only between sites with like neighbours, and to about 0.03 electron. In our tests an imbalance of under 0.2 electron followed the gradient poorly.", "The remaining notes are on the crystal's structure and ground state.", "Without a U, the gap in r²SCAN of a compound with moments on an open d shell can be several times too narrow."]}, "run_times": {"this_property": ["r²SCAN single point with electric field gradients (28 atoms, 64 k-points, spin-polarised): 1.7 min on 16 vCPUs (AMD EPYC).", "r²SCAN single point (28 atoms, 64 k-points, spin-polarised): 2.3 min on 16 vCPUs (Intel Xeon).", "Together these used 64 vCPU-minutes."]}}